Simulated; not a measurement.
{"formula": "La2AgAu4Ga3", "space_group": "P-4m2", "property": "relaxed structure and formation energy", "method": {"name": "r²SCAN", "program": "our DFT code", "known_error": "On alloys and other crystals with few anions or none in our tests, it missed measured formation enthalpies by 0.05 eV per atom and volumes by 1.5% on average. Its competing phases and elements may have used any of our builds. Put on one zero, their energies agreed within 0.13 meV per atom in nine of ten, but about one magnetic run in fifty ended in another state."}, "notes": ["A learned potential took the relaxation's first steps, and DFT finished it. No distortion of lower symmetry was looked for, except any that an order of spins or orbitals brings, so the crystal may be unstable against one.", "The values with spin–orbit coupling rest on a further run, with no atom moved. All the others leave it out. In our tests on six compounds, our DFT code and VASP differed by 0.01 eV per atom on average in the coupling's effect on the formation energy.", "The hull is built from a list of measured and predicted phases of these elements, in the same method. Most of those were relaxed by a learned potential and then loosely by DFT, which in a few left the potential's cell as it was.", "In our tests the cohesive energies of 22 transition metals missed by 0.4 eV per atom on average, and a compound carries its elements' errors in proportion.", "The states at the Fermi level are averaged over about 0.1 eV.", "A label such as Au1 counts that element's sites, in the structure's order.", "The formation energy is relative to double hcp La, fcc Ag, fcc Au and α-Ga.", "Our list of phases has no other structure of this formula, so none was compared."], "structure": {"cell": {"a": 4.498, "c": 10.543}, "sites": [["La", "2g", 0, 0.5, 0.2505], ["Ag", "1a", 0, 0, 0], ["Au", "1c", 0.5, 0.5, 0.5], ["Au", "1d", 0, 0, 0.5], ["Au", "2g", 0, 0.5, 0.8616], ["Ga", "1b", 0.5, 0.5, 0], ["Ga", "2g", 0, 0.5, 0.6251]], "relaxed_in": "r²SCAN", "before_relaxation": {"source": "a calculated one from the Alexandria database", "space_group": "P-4m2", "cell": {"a": 4.512, "c": 10.744}, "sites": [["La", "2g", 0, 0.5, 0.2535], ["Ag", "1a", 0, 0, 0], ["Au", "1c", 0.5, 0.5, 0.5], ["Au", "1d", 0, 0, 0.5], ["Au", "2g", 0, 0.5, 0.8587], ["Ga", "1b", 0.5, 0.5, 0], ["Ga", "2g", 0, 0.5, 0.6253]]}}, "values": {"formation_energy_eV_per_atom": -0.659, "energy_above_hull_meV_per_atom": 44, "cohesive_energy_eV_per_atom": 3.95, "band_gap_eV": 0.0, "states_at_fermi_level_per_eV_per_atom": 0.5, "unenhanced_sommerfeld_coefficient_mJ_per_K2_per_mol_of_atoms": 1.18, "density_g_per_cm3": 10.77, "volume_Å3_per_atom": 21.33, "magnetic_order": "none", "formation_energy_with_spin_orbit_eV_per_atom": -0.679, "band_gap_with_spin_orbit_eV": 0.0, "states_at_fermi_level_with_spin_orbit_per_eV_per_atom": 0.5, "dimensions_of_bonding": 3, "is_polar": false, "nearest_neighbours_Å": {"Au–Ga": 2.49, "Ag–Au": 2.68, "La–Au": 3.39}, "neighbours": {"La": "8 Au (4 at 3.39 and 4 at 3.46 Å), 6 Ga (4 at 3.44 and 2 at 3.47 Å) and 2 Ag at 3.47 Å", "Ag": "4 Au at 2.68 Å, 4 Ga at 3.18 Å and 4 La at 3.47 Å [distorted cuboctahedron]", "Au1 and Au2": "4 Ga at 2.61 Å, 4 Au at 3.18 Å and 4 La at 3.46 Å [distorted cuboctahedron]", "Au3": "3 Ga (1 at 2.49 and 2 at 2.68 Å), 2 Ag at 2.68 Å and 4 La at 3.39 Å", "Ga1": "4 Au at 2.68 Å, 4 Ag at 3.18 Å and 4 La at 3.47 Å [distorted cuboctahedron]", "Ga2": "5 Au (1 at 2.49 and 4 at 2.61 Å) and 4 La at 3.44 Å"}, "lowest_mixture_of_other_formulas": [{"formula": "LaAu2Ga2", "space_group": "P4/nmm", "share_of_atoms": 0.75, "formation_energy_eV_per_atom": -0.76, "structure_is_from": "Alexandria"}, {"formula": "LaAu2", "space_group": "Imma", "share_of_atoms": 0.15, "formation_energy_eV_per_atom": -0.883, "structure_is_from": "the Materials Project"}, {"formula": "Ag", "share_of_atoms": 0.1}], "energy_above_that_mixture_meV_per_atom": 44}, "notes_on_the_results": {"notes": ["No lower state came from starting with parallel or opposed spins."]}, "run_times": {"relaxation_and_ground_state": ["The learned potential PET-MAD, first guess at the structure, which DFT may not use (10 atoms): 14 s on 4 vCPUs (AMD EPYC).", "Our DFT code, r²SCAN single point, 9 runs: from 14 s (10 atoms, 144 k-points, light settings) to 56 s (20 atoms, 72 k-points, spin-polarised, light settings) on 4 vCPUs (AMD EPYC), summing to 4.8 min.", "Our DFT code, r²SCAN single point, 2 runs (20 atoms, 72 k-points, spin-polarised, light settings): 23 to 25 s each on 16 vCPUs (AMD EPYC).", "Our DFT code, r²SCAN relaxation (10 atoms, 196 k-points, 5 steps): 17 s on 16 vCPUs (AMD EPYC).", "Our DFT code, r²SCAN single point with band energies (10 atoms, 216 k-points, bands at 121 k-points): 16 s on 16 vCPUs (AMD EPYC).", "Our DFT code, r²SCAN single point with density of states (10 atoms, 147 k-points, 1,176-point k-mesh for the density of states): 13 s on 16 vCPUs (AMD EPYC).", "Our DFT code, r²SCAN+SOC single point with density of states (10 atoms, 147 k-points, 1,176-point k-mesh for the density of states): 51 s on 16 vCPUs (AMD EPYC).", "Together these used 59 vCPU-minutes."]}}